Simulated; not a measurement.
{"formula": "MgCdTe2", "space_group": "Cm", "property": "point defect", "of": {"defect": "Li on Cd's site", "site": ["Cd", "2a", 0.5011, 0, 0.5003]}, "method": {"name": "r²SCAN+rVV10 supercell at one k-point, searched from several starting structures in PBEsol, corrected for its size, and set against HSE06's band edges", "program": "VASP 6.6.1, with our DFT code for the band edges and the permittivity, and pydefect 0.10.1 for the correction", "known_error": "Twenty-four acceptors' levels were 0.26 eV from measured ones on average, and mostly too deep, and localised holes were up to 0.8 eV too deep; formation energies were 0.5 eV off for Schottky and Frenkel pairs, nearly all in halides, and a like calculation of neutral oxygen vacancies was 0.8 eV off."}, "notes": ["Charges from +1 to −1 were calculated, in a supercell of 48 atoms whose images lie 12.1 Å apart. There, at one mean-value k-point, away from Γ, VASP relaxed eleven defect structures with PBEsol, and then, with r²SCAN+rVV10, the best at each charge that the defect held. A relaxation stops, often at its first step in the second functional, once it is predicted to gain under 4 meV more in the first or 8 meV in the second, and that gain is counted. One that runs out of steps may have up to 50 meV left. The size correction (after Kumagai and Oba) uses a static permittivity of 8.6 to 8.7 by axis. Of two sites it is on the one that is lowest at a charge of −1, by 0.00 eV in PBEsol. Its other charges were started only there, and on another site its levels may differ.", "Only the nearest neighbours are listed, so longer bonds may be left out.", "The remaining notes are on the crystal's structure and ground state.", "The gap in r²SCAN+rVV10 is typically 20 to 30% too narrow, by our tests.", "With spin–orbit coupling a gap in r²SCAN+rVV10 is usually too narrow, so it needn't be nearer the real one than the gap without."], "caution": "Some of these results are doubtful; see the notes after them.", "values": {"host_band_gap_eV": 2.39, "stable_charges": [0, -1], "further_charges_may_be_stable": true, "transition_levels": [{"charges": "0/-1", "above_valence_band_eV": 0.25, "below_conduction_band_eV": 2.14}], "formation_energy_with_fermi_level_at_valence_band_top_eV": {"+1": 1.31, "0": 1.15, "-1": 1.4}, "formation_energy_with_fermi_level_in_mid_gap_eV": 0.21, "growth_for_these_energies": {"favours_the_defect": "most", "chemical_potentials_from_elements_at_0_K_eV": {"Li": -1.72, "Cd": -0.94}, "in_equilibrium_with": ["solid CdTe from the Materials Project", "solid MgTe from the Materials Project", "solid Li₂Te from the Materials Project", "solid MgTe₂ from the Materials Project"]}, "unpaired_electrons": {"0": 1, "-1": 0}}, "structure": {"cell": {"a": 15.197, "b": 4.586, "c": 7.92, "beta": 100.07}, "sites": [["Mg", "2a", 0, 0, 0], ["Mg", "2a", 0.2507, 0, 0.7508], ["Cd", "2a", 0.5011, 0, 0.5003], ["Cd", "2a", 0.7504, 0, 0.2471], ["Te", "2a", 0.065, 0, 0.6922], ["Te", "2a", 0.3123, 0, 0.4398], ["Te", "2a", 0.5613, 0, 0.1826], ["Te", "2a", 0.814, 0, 0.9322]], "relaxed_in": "r²SCAN+rVV10", "starting_structure": "a calculated one from the Alexandria database"}, "ground_state": {"method": "r²SCAN+rVV10", "program": "our DFT code", "energy_above_hull_meV_per_atom": 2, "magnetic_order": "none"}, "notes_on_the_results": {"notes": ["Aligned by the mean electrostatic potential, HSE06's valence-band top lies 0.25 eV below r²SCAN+rVV10's, and its conduction-band bottom 0.10 eV above r²SCAN+rVV10's, whose gap is 2.04 eV with the supercell's settings. These values leave out spin–orbit coupling, which narrows the ground state's gap by 0.25 eV. Unless it is said below, a deep level stays put while those edges move, so its depth changes by that edge's shift.", "At the level (0/−1) the hole is localised on a single Te (one with 2 Cd, 1 Li and 1 Mg neighbours), though it is at the point of spreading. Its energy is taken from the orbital that it empties, in the distorted cell with that orbital filled, since r²SCAN would spread it out, and moves with the valence-band top from r²SCAN to HSE06. In our tests holes that spread this far over their neighbours came out 0.2 to 0.3 eV too deep in a cell of the usual size. So this acceptor may really be shallow. It isn't known whether the defect can turn positive, since no starting structure put a second hole into the first one's distortion.", "At a charge of −1, it has 4 Te at 2.74 Å, where Cd had 4 Te at 2.83 Å. At a charge of 0 the defect has the localised hole. 52% of its orbital is on one Te. The Te's bond to Li, of 2.73 Å, lengthens by 0.26 Å, its bond to Mg, of 2.75 Å, lengthens by 0.19 Å, and its 2 bonds to Cd, of 2.79 Å, lengthen by between 0.18 and 0.23 Å.", "At a charge of +1 it or the atoms near it can rearrange, but the best such structure that was found misses being stable by 0.16 eV where it comes nearest: it has 4 Te at 2.61 to 2.81 Å, where Cd had 4 Te at 2.83 Å, and lies 0.6 Å off the site, and 2 Te atoms have moved 0.9 Å off their sites, and two Te have formed a bond of 2.83 Å.", "These energies put the crystal 2 meV per atom above its competing phases of other formulas, which is within the functional's error, so it is taken as level with them, which narrows the chemical potentials' range or fixes them.", "The following capture's numbers are only for information, and aren't settled, since the carrier is loosely trapped, and in GaN such a one's emission came out 0.8 eV too low. At a charge of 0 the defect can capture an electron from the conduction-band bottom, which frees 2.14 eV. The atoms then move, by 4.0 amu^½ Å in mass-weighted distance, and give 0.54 eV to phonons, so the emission peaks at 1.60 eV. Of that relaxation, 0.09 eV is the correction for the cell's size, mostly for the ions' polarisation beyond it. The motion and its forces are only those within the cell. By the forces that set off that motion, the phonons' mean energy is 23 meV, and so the Huang–Rhys factor is 24. That makes the band 0.26 eV wide at half its height in the cold, and 0.41 eV at 300 K. The two states' parabolas cross 1.2 eV up, which is the classical barrier to capture without light. Any error in HSE06's gap passes into these energies.", "With the Fermi level less than 0.99 eV below the conduction-band bottom its energy is below zero, so it would form until it had pushed the Fermi level back."]}, "run_times": {"this_property": ["Our DFT code, r²SCAN single point, 2 runs (8 atoms): 9 s (36 k-points) and 25 s (128 k-points) on 4 vCPUs.", "Our DFT code, r²SCAN single point with band energies (8 atoms, 36 k-points, bands at 100 k-points): 13 s on 16 vCPUs (AMD EPYC).", "Our DFT code, r²SCAN single point with band energies, 4 runs (8 atoms): from 8 s (36 k-points, bands at 10 k-points) to 24 s (80 k-points, bands at 4 k-points) on 4 vCPUs (AMD EPYC), summing to 51 s.", "Our DFT code, HSE06 single point with band energies (8 atoms, 36 k-points, bands at 1 k-point): 64 s on 16 vCPUs (AMD EPYC).", "Our DFT code, r²SCAN DFPT Γ-point phonons, permittivity and Born charges with their ground state (8 atoms, 72 k-points, further k-points of its own for the field's response): 1.8 min on 16 vCPUs (AMD EPYC).", "pydefect, finite-size charge corrections, 16 runs: 2 to 3 s each on 4 vCPUs (AMD EPYC), summing to 34 s.", "Its runs, timed or not, include those on the perfect crystal, and any on an element, but not those behind its hull of competing phases."]}}